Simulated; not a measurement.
{"formula": "IrP3O9", "space_group": "P-1", "property": "point defect", "of": {"defect": "interstitial H"}, "method": {"name": "r²SCAN supercell at one k-point, searched from several starting structures in PBEsol, corrected for its size, and set against HSE06's band edges", "program": "VASP 6.6.1, with our DFT code for the band edges and the permittivity, and pydefect 0.10.1 for the correction", "known_error": "This sort of defect wasn't checked systematically, but donors' levels deeper than 0.1 eV were 0.4 eV from measured ones on average, and anion vacancies' 0.6 eV; formation energies were 0.5 eV off for Schottky and Frenkel pairs, nearly all in halides, and a like calculation of neutral oxygen vacancies was 0.8 eV off."}, "notes": ["Charges from +1 to −1 were calculated, in a supercell of 104 atoms whose images lie 11.7 Å apart. There, at one mean-value k-point, away from Γ, VASP relaxed twelve defect structures with PBEsol, and then, with r²SCAN, the best at each charge that the defect held. A relaxation stops, often at its first step in the second functional, once it is predicted to gain under 4 meV more in the first or 8 meV in the second, and that gain is counted. One that runs out of steps may have up to 50 meV left. The size correction (after Kumagai and Oba) uses a static permittivity of 4.5 to 4.6 by axis.", "The band edges are HSE06's, by our DFT code, 4.2 eV apart. Aligned by the mean electrostatic potential, HSE06's valence-band top lies 0.95 eV below r²SCAN's, and its conduction-band bottom 0.57 eV above r²SCAN's, whose gap is 2.71 eV with the supercell's settings. These values leave out spin–orbit coupling, which narrows the ground state's gap by 0.15 eV. Unless it is said below, a deep level stays put while those edges move, so its depth changes by that edge's shift.", "Only its likeliest places were calculated, so a lower one may have been missed. Only the nearest neighbours are listed, so longer bonds may be left out.", "The remaining notes are on the crystal's structure and ground state.", "In our tests on compounds of Rh, Ir, Pd, Pt or Au with oxygen or a halogen, the gap in r²SCAN was typically 30 to 50% narrower than HSE06's, which may itself be too wide.", "With spin–orbit coupling a gap in r²SCAN is usually too narrow, so it needn't be nearer the real one than the gap without."], "caution": "Some of these results are doubtful; see the notes after them.", "values": {"stable_charges": null, "transition_levels": null, "formation_energy_with_fermi_level_at_valence_band_top_eV": null, "formation_energy_with_fermi_level_in_mid_gap_eV": null}, "structure": {"cell": {"a": 5.012, "b": 7.053, "c": 10.382, "alpha": 98.48, "beta": 92.13, "gamma": 92.15}, "sites": [["Ir", "1a", 0, 0, 0], ["Ir", "1g", 0, 0.5, 0.5], ["P", "2i", 0.2363, 0.3076, 0.2303], ["P", "2i", 0.4767, 0.0478, 0.8202], ["P", "2i", 0.4997, 0.3349, 0.6411], ["O", "2i", 0.0858, 0.2925, 0.3505], ["O", "2i", 0.0904, 0.2688, 0.1003], ["O", "2i", 0.1873, 0.0789, 0.8429], ["O", "2i", 0.2042, 0.3538, 0.6254], ["O", "2i", 0.3297, 0.8779, 0.0689], ["O", "2i", 0.3385, 0.6613, 0.4769], ["O", "2i", 0.3807, 0.5133, 0.2387], ["O", "2i", 0.452, 0.8608, 0.3062], ["O", "2i", 0.485, 0.1721, 0.2305]], "relaxed_in": "r²SCAN", "starting_structure": "a calculated one from the Materials Project"}, "ground_state": {"method": "r²SCAN", "program": "our DFT code", "energy_above_hull_meV_per_atom": 0, "magnetic_order": "none"}, "notes_on_the_results": {"notes": ["The defect's levels aren't settled, since at a charge of −1 a run didn't finish or didn't settle.", "The study goes on without counting those runs of the defect, so none of the numbers below is settled. As the Fermi level rises through the gap, the defect's charge goes from +1 to −1. (+1/−1) lies 1.93 eV above the valence-band top and 2.31 eV below the conduction-band bottom. It takes more than one electron at once (negative U), and there the charge 0 lies 0.25 eV higher. A missing state could only deepen the donor level.", "At a charge of +1, it has 1 O at 1.00 Å. At a charge of −1, it has 1 P at 1.40 Å.", "Formation energy, not settled: 2.26 eV with the Fermi level in mid-gap (0.52 eV at the valence-band top and 0.14 eV at the conduction-band bottom), under the conditions of growth that favour the defect most, with a chemical potential, counted from the element at 0 K, of −0.99 eV for H, in equilibrium with elemental Ir and solid HPO₃ from our own calculations. Steam and other gaseous compounds are counted only as solids at 0 K, so in a crystal that hydrogen reduces easily the true energy is higher. From H₂ gas at 1000 K and 1 bar, whatever else that would form, H⁺ costs 0.25 eV with the Fermi level at the valence-band top.", "At a charge of 0 the defect can capture a hole from the valence-band top, which frees 2.17 eV. Its luminescence isn't settled, since its levels aren't, so these numbers are only for information. The atoms then move, by 5.4 amu^½ Å in mass-weighted distance, and give 1.55 eV to phonons, so the emission peaks at 0.62 eV. Of that relaxation, 0.15 eV is the correction for the cell's size, mostly for the ions' polarisation beyond it. The motion and its forces are only those within the cell. By the forces that set off that motion, the phonons' mean energy is 53 meV, and so the Huang–Rhys factor is 29. That makes the band 0.68 eV wide at half its height in the cold, and 0.77 eV at 300 K. The two states' parabolas cross 0.06 eV up, which is the classical barrier to capture without light. Any error in HSE06's gap passes into these energies. This capture is at the level (+1/0), 2.17 eV above the valence-band top and 2.06 eV below the conduction-band bottom. That isn't among the levels above, since the state at a charge of 0 misses being stable by 0.25 eV where it comes nearest. In that state, with one unpaired electron and 85% of the atoms' spin on one Ir, it has 1 O at 0.99 Å.", "At a charge of −1 at least one starting structure didn't settle, or rearranged the whole cell, and is left out."]}, "run_times": {"this_property": ["Our DFT code, r²SCAN single point (26 atoms, 30 k-points): 19 s on 4 vCPUs (AMD EPYC).", "Our DFT code, HSE06 single point with band energies (26 atoms, 30 k-points, bands at 6 k-points): 3.2 min on 16 vCPUs (AMD EPYC).", "Our DFT code, r²SCAN single point with band energies (26 atoms, 64 k-points, bands at 4 k-points): 11 s on 16 vCPUs (AMD EPYC).", "Our DFT code, r²SCAN DFPT Γ-point phonons, permittivity and Born charges with their ground state (26 atoms, 48 k-points, further k-points of its own for the field's response): 98 s on 16 vCPUs (AMD EPYC).", "pydefect, finite-size charge corrections, 12 runs: 2 to 5 s each on 4 vCPUs, summing to 33 s.", "Its runs, timed or not, include those on the perfect crystal, and any on an element, but not those behind its hull of competing phases."]}}